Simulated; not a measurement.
{"formula": "Rb4HBr2Cl", "space_group": "P2/m", "property": "spin–orbit splittings at the band edges", "method": {"name": "r²SCAN with spin–orbit coupling", "program": "dft", "known_error": "In our tests on 11 semiconductors with no atom heavier than tellurium, r²SCAN's split-off energies were typically 5% under the measured ones (in Carrier and Wei, arXiv:cond-mat/0403409), while its gaps are usually too narrow, and its spin splittings have had only one test against measurement (Sakano et al., arXiv:1205.3005)."}, "notes": ["The bands, and so the gap, were made self-consistent with spin–orbit coupling, with no atom moved.", "The crystal has an inversion, which with time reversal keeps every level twofold, so no band's spins are split.", "Coordinates of k are in the reciprocal axes of the conventional cell.", "The remaining notes are on the crystal's structure and ground state.", "The gap in r²SCAN+rVV10 is typically 20 to 30% too narrow, by our tests."], "structure": {"cell": {"a": 8.068, "b": 4.657, "c": 8.094, "beta": 109.32}, "sites": [["Rb", "2m", 0.2473, 0, 0.7692], ["Rb", "2n", 0.2347, 0.5, 0.2268], ["H", "1a", 0, 0, 0], ["Br", "1f", 0, 0.5, 0.5], ["Br", "1g", 0.5, 0, 0.5], ["Cl", "1e", 0.5, 0.5, 0]], "relaxed_in": "r²SCAN+rVV10", "starting_structure": "a calculated one from the Alexandria database"}, "values": {"r²SCAN_gap_without_the_coupling_eV": 4.12, "r²SCAN_gap_with_the_coupling_eV": 4.12, "valence_top_at": "zone-boundary point k = (0.5, 0.5, 0)", "conduction_bottom_at": "zone-boundary point k = (0.5, 0, 0)", "valence_spin_splitting_meV": 0, "valence_spin_splitting_coefficient_α_eV_Å": 0, "conduction_spin_splitting_meV": 0, "conduction_spin_splitting_coefficient_α_eV_Å": 0}, "ground_state": {"method": "r²SCAN+rVV10", "program": "dft", "energy_above_hull_meV_per_atom": 20, "magnetic_order": "none"}, "notes_on_the_results": {"notes": ["Without the coupling, neither edge is a threefold level that lies clear of the other bands, so no split-off energy is given."]}, "run_times": {"this_property": ["r²SCAN single point, 2 runs (8 atoms): 6 s (32 k-points) and 16 s (128 k-points) on 4 vCPUs (Intel Xeon).", "r²SCAN single point with band energies (8 atoms, 32 k-points, bands at 96 k-points): 8 s on 16 vCPUs (Intel Xeon).", "r²SCAN single point with band energies (8 atoms, 32 k-points, bands at 43 k-points): 10 s on 4 vCPUs (Intel Xeon).", "r²SCAN+SOC single point with band energies (8 atoms, 32 k-points, with a search for the band edges over many further k-points): 16 s on 16 vCPUs (Intel Xeon).", "Together these used 8.5 vCPU-minutes."]}}